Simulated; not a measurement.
{"formula": "PuSbI6", "space_group": "C2", "property": "magnetic ordering temperature, exchange couplings and magnons", "method": {"name": "r²SCAN+rVV10 fit to collinear orders' energies, with a classical Monte Carlo", "program": "The DFT code and UppASD 6.0.2", "known_error": "Our tests had too few crystals with such spins to give its error."}, "notes": ["These values belong to the calculated collinear order, which may well not be the real one, and another order would have others.", "The couplings are from the energies of collinear orders, with the relaxed crystal held. 14 runs were made, in cells of up to 32 atoms. The k-meshes have 9 to 20 points.", "The Curie–Weiss temperature is much rougher than an ordering temperature, and can have the wrong sign where couplings compete.", "With the same couplings, quantum spins S would have mean-field and Curie–Weiss temperatures (S + 1)/S times as large as these classical ones.", "The remaining notes are on the crystal's structure and ground state.", "A partly filled 5f shell has several states in r²SCAN, and a calculation can end in one that is up to 0.1 eV per atom above the lowest, with another gap and another ranking of the magnetic orders.", "r²SCAN puts the filled 5f levels of plutonium too high and the empty ones too low, so the real gap may be much wider than r²SCAN's, as it was by 1.5 to 2 eV in our tests of three dioxides.", "With spin–orbit coupling a gap in r²SCAN+rVV10 is usually too narrow, so it needn't be nearer the real one than the gap without.", "r²SCAN+rVV10 can choose the wrong magnetic order, or give one to a crystal that really has none."], "caution": "Some of these results are doubtful; see the notes after them.", "values": {"curie_temperature_K": null}, "structure": {"cell": {"a": 7.574, "b": 13.124, "c": 7.377, "beta": 109.85}, "sites": [["Pu", "2a", 0, 0, 0], ["Sb", "2a", 0, 0.6666, 0], ["I", "4c", 0.2446, 0.83, 0.257], ["I", "4c", 0.2436, 0.6671, 0.7486], ["I", "4c", 0.2468, 0.5037, 0.2524]], "relaxed_in": "r²SCAN+rVV10", "starting_structure": "a calculated one from the Open Quantum Materials Database"}, "ground_state": {"method": "r²SCAN+rVV10", "program": "dft", "energy_above_hull_meV_per_atom": 8, "magnetic_order": "ferromagnetic", "kind_of_order_is_decided_in_this_method": false}, "notes_on_the_results": {"notes": ["The fit is too poor for any of the figures below to be given as a value. Such a misfit comes from couplings of more than two spins, from orbitals that are filled differently in different orders, or from longer couplings than could be fitted.", "They are fitted to E = −Σ J e·e over pairs of unit vectors, so a positive J favours parallel spins. There are 4 couplings, out to 8.6 Å, which take in those of longer bonds. Of the couplings, 3 are too small to tell from none, and taken as none. The fit misses the energies by 3.5 meV per spin, where those energies span 15 meV per spin. The spins are Pu 5.0 μB, by the orders' net moments. Spin–orbit coupling is left out, and the functional describes the f moments of Pu badly, so what follows may be far from the truth.", "The chief couplings in meV, each with the first atom's number of such neighbours: Pu–Pu +2.74 (2 at 8.59 Å).", "All of one atom's couplings add up to: Pu +5.48 meV.", "In the model this order is stable against every small turn, so no spiral, canting or other order lies lower.", "In a classical Monte Carlo (UppASD) it orders at 0.67 K, against 21 K in mean field. Its couplings of over a twentieth of the strongest join the spins only into chains. The Monte Carlo's figure then rests on what little holds the order together, and on the shape of the sample that was simulated, so it isn't given as a value. Whether and where the real crystal orders would also depend on quantum fluctuations and on the anisotropy, which is left out. The Curie–Weiss temperature is +21 K for these classical spins.", "Magnons, by UppASD's linear spin-wave theory without anisotropy: their band is 4.4 meV wide, and the long waves depend too much on distant couplings to be settled.", "The remaining notes are on the crystal's structure and ground state.", "The ground state's moments on plutonium are the spins alone, without the orbital moments that spin–orbit coupling brings. The real moments on plutonium, and their order, may be quite different, or they may vanish.", "The magnetic order is undecided, since the lowest states are too close to rank with confidence. The spins lie 7.4 Å or more apart and hardly couple, so they would be paramagnetic at all but the lowest temperatures."]}, "run_times": {"this_property": ["r²SCAN+rVV10 single point, 14 runs (spin-polarised): from 2.8 min (16 atoms, 20 k-points) to 19 min (32 atoms, 9 k-points) on 16 vCPUs, summing to 1.9 h.", "UppASD, classical Heisenberg Monte Carlo temperature scan with the model's ground state and spin waves (2 spins and 2 couplings per cell, supercells of some thousands of spins): 38 s on 16 vCPUs (AMD EPYC).", "Together these used 31 vCPU-hours."]}}